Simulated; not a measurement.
{"formula": "Ru3Pt", "space_group": "P-6m2", "property": "electric field gradients and quadrupole couplings", "method": {"name": "r²SCAN", "program": "dft", "known_error": "These runs use's own PAW data, which differ from the ground state's."}, "notes": ["The gradients are for atoms at rest. Vzz is the tensor's principal value of largest size. A coupling is the size of eQVzz/h, for the isotope's tabulated quadrupole moment Q (Stone, IAEA, INDC(NDS)-0833, 2021). A site's number counts its element's sites in the structure's order.", "Spin–orbit coupling is left out, which can move the gradients at and beside Pt. In our tests it moved some heavy elements' by next to nothing, and Bi's in Bi₂Se₃ by over half.", "We haven't compared a gradient at Pt with measurement, so the known error doesn't cover it."], "caution": "Some of these results are doubtful; see the notes after them.", "structure": {"cell": {"a": 2.722, "c": 8.71}, "sites": [["Ru", "1a", 0, 0, 0], ["Ru", "2h", "1/3", "2/3", 0.237], ["Pt", "1b", 0, 0, 0.5]], "relaxed_in": "r²SCAN", "starting_structure": "a calculated one from the Alexandria database"}, "values": {"sites": {"Ru1": {"Vzz_1e21_V_per_m2": -2.59, "asymmetry": 0.0, "isotope": "101Ru", "quadrupole_coupling_size_MHz": 28.8, "highest_NQR_line_MHz": 8.65}, "Ru2": {"Vzz_1e21_V_per_m2": 2.07, "asymmetry": 0.0, "isotope": "101Ru", "quadrupole_coupling_size_MHz": 23.0, "highest_NQR_line_MHz": 6.89}, "Pt": {"Vzz_1e21_V_per_m2": 1.47, "asymmetry": 0.0, "Vzz_axis": "along c"}}}, "ground_state": {"method": "r²SCAN", "program": "dft", "energy_above_hull_meV_per_atom": 22, "magnetic_order": "none"}, "notes_on_the_results": {"notes": ["By Löwdin's projections in the DFT code, Pt's d orbitals hold 8.89 electrons, and dxy + dx²−y² − (dxz + dyz)/2 − dz² is 0.00, with z along the axis of Vzz. These counts move charge from anions to cations, so they compare only between sites with like neighbours, and to about 0.03 electron. A positive imbalance makes Vzz more positive, but uneven p orbitals, which aren't counted, often outweigh it.", "The gradient at Pt is what is left of large parts that cancel.", "At Ru1 and Ru2, a coarser mesh of k-points may change the gradient by up to a quarter, or by 0.04 × 10²¹ V/m² where it is small."]}, "run_times": {"this_property": ["r²SCAN single point with electric field gradients (4 atoms, 21,853 k-points): 56 s on 4 vCPUs (Intel Xeon).", "r²SCAN single point with electric field gradients on a coarser k-mesh as a check (4 atoms, 9,000 k-points): 85 s on 4 vCPUs (Intel Xeon).", "r²SCAN single point (4 atoms, 4,608 k-points): 20 s on 4 vCPUs (AMD EPYC).", "Together these used 11 vCPU-minutes."]}}